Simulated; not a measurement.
{"formula": "Ca2AlO3Cl", "space_group": "P4/nmm", "property": "band gap", "method": {"name": "HSE06, without phonons or spin–orbit coupling, but for the values that name the coupling", "program": "dft", "known_error": "In our tests on crystals other than halides to which it gave 4 to 6 eV, HSE06 missed 14 measured band gaps by 0.4 eV on average, nearly always too narrow, and 28 edges of absorption by as much, either way."}, "values": {"band_gap_eV": 5.67, "gap_type": "indirect", "valence_top_at": "M", "conduction_bottom_at": "Γ", "least_direct_gap_eV": 6.58, "least_direct_gap_at": "Γ", "band_gap_with_spin_orbit_eV": 5.67}, "structure": {"origin_choice": 2, "cell": {"a": 3.665, "c": 14.015}, "sites": [["Ca", "2c", 0.25, 0.25, 0.089], ["Ca", "2c", 0.25, 0.25, 0.3303], ["Al", "2c", 0.25, 0.25, 0.8001], ["O", "2c", 0.25, 0.25, 0.9281], ["O", "4f", 0.75, 0.25, 0.2233], ["Cl", "2c", 0.25, 0.25, 0.5846]], "relaxed_in": "r²SCAN+rVV10", "starting_structure": "a calculated one, made by putting other elements into a structure from the Materials Project or the Crystallography Open Database and relaxing it with the learned potential PET-OMat"}, "ground_state": {"method": "r²SCAN+rVV10", "program": "dft", "energy_above_hull_meV_per_atom": 0, "band_gap_eV": 4.44, "magnetic_order": "none"}, "notes_on_the_results": {"notes": ["Spin–orbit coupling doesn't change the gap in r²SCAN on this structure, and so is taken not to change HSE06's."]}, "run_times": {"this_property": ["HSE06 single point with band energies (14 atoms, 36 k-points, bands at 2 k-points): 13 s on 16 vCPUs (AMD EPYC).", "r²SCAN single point, 2 runs (14 atoms): 9 s (50 k-points) and 11 s (196 k-points) on 4 vCPUs (Intel Xeon).", "r²SCAN single point with band energies, 2 runs (14 atoms, 50 k-points): 8 s (bands at 6 k-points) and 13 s (bands at 41 k-points) on 4 vCPUs (Intel Xeon).", "r²SCAN+SOC single point with band energies (14 atoms, 50 k-points, with a search for the band edges over many further k-points): 14 s on 16 vCPUs (Intel Xeon).", "Together these used 9.9 vCPU-minutes.", "Of these, the runs added for a study of the band edges with spin–orbit coupling (methods run: r²SCAN, r²SCAN+SOC) used 6.5 vCPU-minutes.", "A calculation may also rest on runs that weren't added for it."]}}